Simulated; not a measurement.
{"formula": "ZnAs2O4", "space_group": "P2_1/c", "property": "point defect", "of": {"defect": "Li on Zn's site"}, "method": {"name": "HSE06 supercell at one k-point, with the atoms held where r²SCAN+rVV10 left them after a search in PBEsol, and corrected for its size", "program": "VASP 6.6.1, with our DFT code for the band gap and the permittivities, and pydefect 0.10.1 for the correction", "known_error": "Only two deep acceptors' levels were checked, which were 0.06 and 0.13 eV deeper than measured; it binds localised holes less deeply than our study in r²SCAN, by up to 2 eV in the widest gaps."}, "notes": ["Charges from +1 to −1 were calculated, in a supercell of 112 atoms whose images lie 10.0 Å apart. There, at one mean-value k-point, away from Γ, VASP relaxed seven defect structures with PBEsol, and then, with r²SCAN+rVV10, the best at each charge that the defect held. A relaxation stops, often at its first step in the second functional, once it is predicted to gain under 4 meV more in the first or 8 meV in the second, and that gain is counted. One that runs out of steps may have up to 50 meV left. The size correction (after Kumagai and Oba) uses a static permittivity of 6.7 to 9.8 by axis.", "The remaining notes are on the crystal's structure and ground state.", "The gap in r²SCAN+rVV10 is typically 20 to 30% too narrow, by our tests."], "caution": "Some of these results are doubtful; see the notes after them.", "structure": {"cell": {"a": 4.531, "b": 4.989, "c": 17.469, "beta": 91.07}, "sites": [["Zn", "4e", 0.2452, 0.0122, 0.2487], ["As", "4e", 0.0094, 0.7267, 0.0906], ["As", "4e", 0.4926, 0.7175, 0.9068], ["O", "4e", 0.0093, 0.2346, 0.8091], ["O", "4e", 0.1097, 0.6204, 0.9117], ["O", "4e", 0.3915, 0.6295, 0.0836], ["O", "4e", 0.496, 0.2372, 0.6936]], "relaxed_in": "r²SCAN+rVV10", "starting_structure": "a measured one from the Crystallography Open Database"}, "values": {"stable_charges": null, "transition_levels": null}, "ground_state": {"method": "r²SCAN+rVV10", "program": "our DFT code", "energy_above_hull_meV_per_atom": 0, "magnetic_order": "none"}, "notes_on_the_results": {"notes": ["VASP then ran HSE06 on three of the defect's structures and on the perfect cell, with the atoms held. Those are the states that were stable in r²SCAN or might become so, and the hybrid hasn't tested any other charge. The valence-band top is the perfect cell's highest level, moved by r²SCAN's step from its k-point to the true top, and the gap of 4.8 eV is HSE06's by our DFT code.", "Its levels in HSE06 aren't settled, since not every run finished soundly.", "Counting from the valence-band top, the study from r²SCAN+rVV10's energies, in the same gap, has (0/−1) at 1.20 eV. That study's energy at a charge of 0 isn't plain r²SCAN's, whose self-interaction tends to spread a carrier. The trapped hole's energy is taken from its orbital, as calculated in the same structure without that carrier.", "These further numbers aren't settled. By HSE06's own states, at 0 and −1, (0/−1) lies 0.72 eV above the valence-band top.", "The remaining notes are on the crystal's structure and ground state.", "An estimate puts this formula's other structure higher. It rests on a stored DFT result in our DFT code's r²SCAN+D4, shifted by a fit to the scale of our DFT code's r²SCAN+rVV10. Only the shift depends on a structure that a learned potential relaxed."]}, "run_times": {"this_property": ["Our DFT code, r²SCAN single point, 2 runs (28 atoms): 12 s (24 k-points) and 58 s (96 k-points) on 4 vCPUs (Intel Xeon).", "Our DFT code, r²SCAN single point with band energies, 4 runs (28 atoms): from 17 s (50 k-points, bands at 4 k-points) to 98 s (24 k-points, bands at 32 k-points) on 4 vCPUs, summing to 4.3 min.", "Our DFT code, HSE06 single point with band energies (28 atoms, 18 k-points, bands at 2 k-points): 3.2 min on 16 vCPUs (Intel Xeon Platinum 8124M).", "Our DFT code, r²SCAN DFPT Γ-point phonons, permittivity and Born charges with their ground state (28 atoms, 24 k-points, further k-points of its own for the field's response): 3.6 min on 4 vCPUs (AMD EPYC).", "pydefect, finite-size charge corrections, 17 runs: 3 to 8 s each on 4 vCPUs (AMD EPYC), summing to 67 s.", "Its runs, timed or not, include those on the perfect crystal, and the semilocal search for the defect's structures."]}}